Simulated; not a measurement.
{"formula": "Y6Ag5Ge", "space_group": "Cmmm", "property": "electric field gradients and quadrupole couplings", "method": {"name": "r²SCAN", "program": "dft", "known_error": "In our tests on 74 crystals, 83 quadrupole couplings of various elements lay typically 10% from the measured ones, and within 25% four times in five, though small ones can be far off."}, "notes": ["The gradients are for atoms at rest. Vzz is the tensor's principal value of largest size. A coupling is the size of eQVzz/h, for the isotope's tabulated quadrupole moment Q (Stone, IAEA, INDC(NDS)-0833, 2021). A site's number counts its element's sites in the structure's order."], "caution": "Some of these results are doubtful; see the notes after them.", "structure": {"cell": {"a": 5.088, "b": 15.421, "c": 7.223}, "sites": [["Y", "4k", 0, 0, 0.2559], ["Y", "8n", 0, 0.3355, 0.2494], ["Ag", "2b", 0.5, 0, 0], ["Ag", "4i", 0, 0.1664, 0], ["Ag", "4j", 0, 0.1761, 0.5], ["Ge", "2c", 0.5, 0, 0.5]], "relaxed_in": "r²SCAN", "starting_structure": "a calculated one from the Alexandria database"}, "values": {"sites": {"Y1": {"Vzz_1e21_V_per_m2": 0.42, "asymmetry": 0.32}, "Y2": {"Vzz_1e21_V_per_m2": null}, "Ag1": {"Vzz_1e21_V_per_m2": 4.61, "asymmetry": 0.22}, "Ag2": {"Vzz_1e21_V_per_m2": 1.07, "asymmetry": 0.55}, "Ag3": {"Vzz_1e21_V_per_m2": -1.19, "asymmetry": 0.45}, "Ge": {"Vzz_1e21_V_per_m2": -0.49, "asymmetry": 0.18, "Vzz_axis": "along a", "isotope": "73Ge", "quadrupole_coupling_size_MHz": 2.3, "highest_NQR_line_MHz": 0.383}}}, "ground_state": {"method": "r²SCAN", "program": "dft", "energy_above_hull_meV_per_atom": 36, "magnetic_order": "none"}, "notes_on_the_results": {"notes": ["In 10²¹ V/m², Vzz comes out as +0.28 (asymmetry 0.20) at Y2. That isn't given as a value, since it changes much with the k-points.", "At Ge, a coarser mesh of k-points changes the gradient by 10%.", "By Löwdin's projections, Ge's p orbital along the axis of Vzz holds 1.15 electrons, and the two across it 1.14 each on average. These counts move charge from anions to cations, so they compare only between sites with like neighbours, and to about 0.03 electron. In our tests an imbalance of under 0.2 electron followed the gradient poorly.", "At Y1, Ag1, Ag2 and Ag3, a coarser mesh of k-points may change the gradient by up to a quarter, or by 0.04 × 10²¹ V/m² where it is small."]}, "run_times": {"this_property": ["r²SCAN single point with electric field gradients, 2 runs (12 atoms): 14 s (320 k-points) and 20 s (648 k-points) on 16 vCPUs (AMD EPYC).", "r²SCAN single point (12 atoms, 320 k-points): 16 s on 16 vCPUs (AMD EPYC).", "Together these used 13 vCPU-minutes."]}}